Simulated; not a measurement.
{"formula": "CaBiCr2O6", "space_group": "Pmn2_1", "property": "electric field gradients and quadrupole couplings", "method": {"name": "r²SCAN+U (U = 1 eV on Cr)", "program": "dft", "known_error": "In our tests on 74 crystals, none a known magnet or with a U, 83 quadrupole couplings lay typically 10% from the measured ones, but small ones can be far off, and in four salts with nearly degenerate d orbitals Fe's Mössbauer splittings were mostly 1.6 to 3 times too large."}, "notes": ["The gradients are for atoms at rest. Vzz is the tensor's principal value of largest size. A coupling is the size of eQVzz/h, for the isotope's tabulated quadrupole moment Q (Stone, IAEA, INDC(NDS)-0833, 2021, and for Bi arXiv:2503.19488). A site's number counts its element's sites in the structure's order. The gradients are calculated with harder PAW data than usual, which can change the gradients at elements other than Bi by about a tenth.", "Spin–orbit coupling is left out, which can move the gradients at and beside Bi. In our tests it moved some heavy elements' by next to nothing, and Bi's in Bi₂Se₃ by over half.", "The gradients are those of the magnetic state, whose order, uneven filling of the orbitals or slight distortion can give a site a gradient or an asymmetry that the structure's symmetry forbids. Where it makes a site's atoms differ, the largest is given. An NQR line leaves out the hyperfine field of that order, which would split it.", "The remaining notes are on the crystal's structure and ground state.", "r²SCAN+U can choose the wrong magnetic order, or give one to a crystal that really has none.", "With a U, an order of the d orbitals can distort a crystal far more than it really does."], "caution": "Some of these results are doubtful; see the notes after them.", "values": {"sites": {"Ca": {"Vzz_1e21_V_per_m2": -2.34, "asymmetry": 0.12, "isotope": "43Ca", "quadrupole_coupling_size_MHz": 2.31, "highest_NQR_line_MHz": 0.494}, "Bi": {"Vzz_1e21_V_per_m2": -14.1, "asymmetry": 0.2, "Vzz_axis": "at 59° to its shortest bond (to O)", "isotope": "209Bi", "quadrupole_coupling_size_MHz": 144, "highest_NQR_line_MHz": 23.9}, "Cr": {"Vzz_1e21_V_per_m2": 0.92, "asymmetry": 0.35, "isotope": "53Cr", "quadrupole_coupling_size_MHz": 3.35, "highest_NQR_line_MHz": 1.71}, "O1": {"Vzz_1e21_V_per_m2": -6.34, "asymmetry": 0.18, "isotope": "17O", "quadrupole_coupling_size_MHz": 3.93, "highest_NQR_line_MHz": 1.17}, "O2": {"Vzz_1e21_V_per_m2": -6.33, "asymmetry": 0.03, "isotope": "17O", "quadrupole_coupling_size_MHz": 3.92, "highest_NQR_line_MHz": 1.18}, "O3": {"Vzz_1e21_V_per_m2": -6.51, "asymmetry": 0.29, "isotope": "17O", "quadrupole_coupling_size_MHz": 4.03, "highest_NQR_line_MHz": 1.19}, "O4": {"Vzz_1e21_V_per_m2": -6.11, "asymmetry": 0.19, "isotope": "17O", "quadrupole_coupling_size_MHz": 3.78, "highest_NQR_line_MHz": 1.13}}}, "structure": {"cell": {"a": 7.582, "b": 5.487, "c": 5.329}, "sites": [["Ca", "2a", 0, 0.1985, 0], ["Bi", "2a", 0, 0.6989, 0.4728], ["Cr", "4b", 0.2489, 0.2499, 0.4873], ["O", "2a", 0, 0.2793, 0.5744], ["O", "2a", 0, 0.778, 0.8945], ["O", "4b", 0.2021, 0.4594, 0.1948], ["O", "4b", 0.2036, 0.9539, 0.2849]], "relaxed_in": "r²SCAN+U (U = 1 eV on Cr)", "starting_structure": "a calculated one from the Alexandria database"}, "ground_state": {"method": "r²SCAN+U", "program": "dft", "energy_above_hull_meV_per_atom": 36, "magnetic_order": "ferromagnetic"}, "notes_on_the_results": {"notes": ["By Löwdin's projections, Bi's p orbital along the axis of Vzz holds 0.54 electrons, and the two across it 0.52 each on average. These counts move charge from anions to cations, so they compare only between sites with like neighbours, and to about 0.03 electron. In our tests an imbalance of under 0.2 electron followed the gradient poorly.", "At Ca, Cr, O1, O2, O3 and O4, a coarser mesh of k-points may change the gradient by up to a quarter, or by 0.04 × 10²¹ V/m² where it is small.", "The remaining notes are on the crystal's structure and ground state.", "The crystal's relaxation began in space group Cm with 10 atoms in the primitive cell, and didn't keep that symmetry.", "The electrons with a U may settle in several states, and this is the lowest that a search found in this cell.", "The ground state's Fermi level lies about 0.8 eV below a gap of about 1.4 eV, with 2 holes between them for every 20 atoms.", "The crystal comes out as a metal with its U, which suits insulators: a U favours moments, and an order of charges or orbitals that would open a gap can be missed."]}, "run_times": {"this_property": ["r²SCAN+U single point with electric field gradients, 2 runs (40 atoms, spin-polarised, 800 eV cutoff): 6.2 min (120 k-points) and 15 min (240 k-points) on 16 vCPUs (AMD EPYC).", "r²SCAN+U single point (40 atoms, 224 k-points, spin-polarised): 8.6 min on 16 vCPUs (AMD EPYC).", "Together these used 7.8 vCPU-hours."]}}